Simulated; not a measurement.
{"material": "amorphous La₀.₅Sm₀.₅O₁.₀₉N₀.₂₇ on Si", "family": "amorphous insulators on silicon, germanium and other cubic channels", "design": {"channel": "Si", "host": "La", "guest": "Sm", "share": 0.5, "nitrogen": 0.2}, "what": "one periodic stack of amorphous La₀.₅Sm₀.₅O₁.₀₉N₀.₂₇ and Si(001), with two interfaces", "formula": "La22Sm22N14O61Si88", "method": "A stack is periodic, with two abrupt interfaces on Si(001), and has no native oxide, interlayer, hydrogen or fixed charge. The insulator has just enough extra anions to take the electrons of the faces' cut bonds. The insulator was melted and quenched between the faces by the learned potential PET-MAD, with every mass set to 25 u, under restraints that keep the channel whole, its back bonds free of anions, the anions apart and the film unpolarised. Then r²SCAN relaxed it for up to about eight steps at one k-point, with the channel's inner planes held, and lined up the two sides by the potentials at their atoms. The insulator's edges are medians over 6 cells of the glass alone, which PET-MAD quenched and r²SCAN relaxed. They are from PBE0 with 1/ε∞ of exact exchange, in one snapshot of PET-MAD's zero-point and 300 K vibrations. The channel's edges are HSE06's at r²SCAN's lattice, with the valence edge raised as spin–orbit coupling raises r²SCAN's. The code is our DFT code, but for the channel's lattice and spin–orbit shift and the glass's ε∞, which are VASP's.", "check_against_measurements": {"summary": "This method failed its check, against internal photoemission from one group on 12 channels and photoemission from seven groups on silicon. Between channels, a change in the insulator's conduction edge over the channel's valence edge was 0.68 eV off (root mean square), where 0.5 was allowed and predicting no change gives 0.70. A change of insulator was 0.69 eV off for electrons, against 0.64, and 0.87 for holes, against 0.92. Without silica, both were about twice as far off as predicting no change. Against internal photoemission, the conduction edges of insulators other than silica lay 0.5 eV too low on silicon, on average, and 0.5 eV too high on germanium. Barriers for holes were 0.7 eV too high on average, and Al₂O₃'s and HfO₂'s on silicon 0.9 to 2.3 eV too high. Nine of the alloy channels weren't compared, SiGe among them. The channel's gap, which the barrier for electrons subtracts, is unchecked, as are the density, the permittivity and the bonds.", "properties": {}}, "known_limit": "Where our DFT code holds a lanthanide's 4f shell in the core, it uses pslibrary's PAW files with an added f projector. That projector was set by agreement with VASP, so a repeat in VASP isn't wholly independent.", "caveats": ["The potential feels no long-range field, and it sets where the ions near the interface end up, and so the interface's dipole. Melting eight pairs again in r²SCAN moved their mean barriers by up to 0.7 eV, and the standard errors leave that out.", "A stack has a gap if r²SCAN gives it over 0.3 eV at its one k-point. The others are averaged in, and the mean is unsound if they are the majority.", "The learned potential treated Sm as Y. DFT has Sm with its 4f shell in the core, so the edges leave out any 4f levels.", "By our own rule, a cell is partly crystallised if its cations' strongest Bragg peak is over half a perfect crystal's. Glassy ones have 0.15 to 0.4 of it, and some lie between.", "The hybrid's gaps of these glasses can miss those of real films by about 2 eV either way. Silica's is 9.9 eV against a measured 8.9 (Afanas'ev and Stesmans, 2000)."], "against_photoemission": "This very pair wasn't compared. In the check's AlLaO₃ on Si, the insulator's conduction edge over the channel's valence edge is within 0.1 eV of one group's measured value, and the barrier for holes is 0.36 eV above what follows from that group's gap of the insulator. In the check's LaLuO₃ on Si, the insulator's conduction edge over the channel's valence edge is 0.12 eV below one group's measured value, and the barrier for holes is 0.21 eV above what follows from that group's gap of the insulator. In the check's LaScO₃ on Si, the insulator's conduction edge over the channel's valence edge is 0.18 eV below one group's measured value, and the barrier for holes is within 0.1 eV of what follows from that group's gap of the insulator. Nitrogen moves the valence edge, and this design may miss by another amount.", "this_stack": {"electron_barrier_ev": 1.248, "hole_barrier_ev": 1.038, "r2scan_gap_at_one_k_point_ev": 0.381}, "mean_of_all_stacks": {"electron_barrier_ev": 1.211, "hole_barrier_ev": 1.074, "percent_with_a_gap": 90.0}, "partly_crystallised": false, "strongest_bragg_peak_of_the_cations": 0.337, "mean_atom_of_the_channel_faces": {"bonds_to_insulator_anions": 1.875, "bonds_to_insulator_cations": 0.0, "bonds_along_the_face": 0.125, "share_with_under_four_bonds": 0.0}, "largest_force_left_ev_angstrom": 0.334, "quench_ps": 13.8, "structure_from_learned_potential": {"lattice_angstrom": [[10.88, 0.0, 0.0], [0.0, 10.88, 0.0], [0.0, 0.0, 32.409]], "sites_fractional": [["Si", 0.9769, 0.9713, 0.4217], ["Si", 0.2651, 0.2672, 0.4153], ["Si", 0.0226, 0.5354, 0.424], ["Si", 0.23, 0.7343, 0.4232], ["Si", 0.5336, 0.0552, 0.4199], ["Si", 0.7038, 0.2142, 0.4224], ["Si", 0.4883, 0.4686, 0.4202], ["Si", 0.7653, 0.7715, 0.4228], ["Si", 0.1204, 0.3854, 0.379], ["Si", 0.3752, 0.1252, 0.3748], ["Si", 0.1216, 0.8706, 0.3769], ["Si", 0.3784, 0.6257, 0.3818], ["Si", 0.6296, 0.3701, 0.3762], ["Si", 0.8709, 0.1257, 0.3829], ["Si", 0.6261, 0.8859, 0.3809], ["Si", 0.8752, 0.6308, 0.3788], ["Si", 0.9967, 0.2517, 0.3386], ["Si", 0.2485, 0.9964, 0.3355], ["Si", 0.9992, 0.7481, 0.3349], ["Si", 0.2529, 0.5035, 0.3371], ["Si", 0.5005, 0.2514, 0.3342], ["Si", 0.7517, 0.0031, 0.3369], ["Si", 0.5009, 0.7544, 0.3389], ["Si", 0.7537, 0.5015, 0.3365], ["Si", 0.125, 0.125, 0.2937], ["Si", 0.375, 0.375, 0.2937], ["Si", 0.125, 0.625, 0.2937], ["Si", 0.375, 0.875, 0.2937], ["Si", 0.625, 0.125, 0.2937], ["Si", 0.875, 0.375, 0.2937], ["Si", 0.625, 0.625, 0.2937], ["Si", 0.875, 0.875, 0.2937], ["Si", 0.0, 0.0, 0.2518], ["Si", 0.25, 0.25, 0.2518], ["Si", 0.0, 0.5, 0.2518], ["Si", 0.25, 0.75, 0.2518], ["Si", 0.5, 0.0, 0.2518], ["Si", 0.75, 0.25, 0.2518], ["Si", 0.5, 0.5, 0.2518], ["Si", 0.75, 0.75, 0.2518], ["Si", 0.125, 0.375, 0.2098], ["Si", 0.375, 0.125, 0.2098], ["Si", 0.125, 0.875, 0.2098], ["Si", 0.375, 0.625, 0.2098], ["Si", 0.625, 0.375, 0.2098], ["Si", 0.875, 0.125, 0.2098], ["Si", 0.625, 0.875, 0.2098], ["Si", 0.875, 0.625, 0.2098], ["Si", 0.0, 0.25, 0.1678], ["Si", 0.25, 0.0, 0.1678], ["Si", 0.0, 0.75, 0.1678], ["Si", 0.25, 0.5, 0.1678], ["Si", 0.5, 0.25, 0.1678], ["Si", 0.75, 0.0, 0.1678], ["Si", 0.5, 0.75, 0.1678], ["Si", 0.75, 0.5, 0.1678], ["Si", 0.125, 0.125, 0.1259], ["Si", 0.375, 0.375, 0.1259], ["Si", 0.125, 0.625, 0.1259], ["Si", 0.375, 0.875, 0.1259], ["Si", 0.625, 0.125, 0.1259], ["Si", 0.875, 0.375, 0.1259], ["Si", 0.625, 0.625, 0.1259], ["Si", 0.875, 0.875, 0.1259], ["Si", 0.005, 0.9894, 0.0825], ["Si", 0.2459, 0.2569, 0.085], ["Si", 0.9938, 0.5054, 0.0807], ["Si", 0.2541, 0.7464, 0.0826], ["Si", 0.4966, 0.001, 0.0828], ["Si", 0.7561, 0.2447, 0.0836], ["Si", 0.5005, 0.4983, 0.0842], ["Si", 0.7503, 0.752, 0.0809], ["Si", 0.1177, 0.3702, 0.041], ["Si", 0.3776, 0.1436, 0.0433], ["Si", 0.1349, 0.8681, 0.0375], ["Si", 0.3666, 0.6074, 0.0404], ["Si", 0.6413, 0.3862, 0.044], ["Si", 0.8654, 0.1, 0.0415], ["Si", 0.6111, 0.8679, 0.039], ["Si", 0.881, 0.6413, 0.0341], ["Si", 0.0088, 0.2126, 0.0052], ["Si", 0.2401, 0.0335, 0.0031], ["Si", 0.0391, 0.7334, 0.9866], ["Si", 0.2269, 0.498, 0.9934], ["Si", 0.5289, 0.2539, 0.0034], ["Si", 0.709, 0.0073, 0.9942], ["Si", 0.5051, 0.7148, 0.999], ["Si", 0.7366, 0.5249, 0.9957], ["O", 0.1882, 0.7075, 0.7973], ["O", 0.4678, 0.0009, 0.6301], ["O", 0.3089, 0.3872, 0.8051], ["Sm", 0.6323, 0.4499, 0.5876], ["La", 0.5765, 0.1232, 0.8183], ["Sm", 0.7268, 0.8378, 0.511], ["O", 0.3259, 0.8837, 0.7149], ["O", 0.7372, 0.5874, 0.7336], ["La", 0.4736, 0.9386, 0.9162], ["O", 0.7242, 0.2653, 0.47], ["O", 0.8894, 0.3384, 0.8881], ["O", 0.9974, 0.0926, 0.7112], ["La", 0.1099, 0.4868, 0.8095], ["La", 0.2024, 0.0521, 0.736], ["N", 0.7343, 0.017, 0.6754], ["O", 0.0199, 0.4466, 0.663], ["N", 0.5442, 0.487, 0.4688], ["Sm", 0.9568, 0.978, 0.6538], ["Sm", 0.4781, 0.524, 0.9277], ["N", 0.0354, 0.8079, 0.9405], ["O", 0.1216, 0.121, 0.986], ["O", 0.9529, 0.9912, 0.8621], ["O", 0.2662, 0.8493, 0.8876], ["N", 0.1201, 0.601, 0.9761], ["La", 0.9332, 0.6257, 0.6983], ["O", 0.1553, 0.9814, 0.6352], ["O", 0.0794, 0.2726, 0.787], ["La", 0.7421, 0.2425, 0.9298], ["La", 0.0089, 0.8325, 0.8123], ["La", 0.341, 0.8534, 0.821], ["O", 0.7326, 0.1314, 0.8689], ["O", 0.0721, 0.9975, 0.46], ["O", 0.7746, 0.469, 0.9513], ["Sm", 0.7705, 0.9235, 0.8807], ["N", 0.6874, 0.7014, 0.4612], ["O", 0.881, 0.4524, 0.8109], ["La", 0.2521, 0.4529, 0.6547], ["Sm", 0.2705, 0.0248, 0.4869], ["La", 0.8167, 0.5494, 0.8736], ["N", 0.7106, 0.9762, 0.9437], ["O", 0.5704, 0.91, 0.8527], ["O", 0.1555, 0.9236, 0.5347], ["Sm", 0.46, 0.5111, 0.824], ["Sm", 0.0367, 0.3137, 0.7203], ["La", 0.5732, 0.588, 0.6826], ["N", 0.811, 0.7503, 0.8408], ["O", 0.2315, 0.2772, 0.7061], ["O", 0.9567, 0.4642, 0.4629], ["O", 0.2248, 0.2154, 0.4611], ["O", 0.5291, 0.7866, 0.6683], ["N", 0.3081, 0.1521, 0.5423], ["O", 0.1532, 0.2387, 0.8893], ["O", 0.4433, 0.7372, 0.9531], ["Sm", 0.5272, 0.9948, 0.7023], ["Sm", 0.2573, 0.1881, 0.8271], ["O", 0.7751, 0.3175, 0.6076], ["O", 0.9282, 0.7727, 0.6461], ["La", 0.4473, 0.65, 0.5001], ["O", 0.575, 0.7594, 0.5497], ["N", 0.1176, 0.6441, 0.4455], ["O", 0.6001, 0.4885, 0.8752], ["O", 0.0047, 0.2402, 0.5416], ["Sm", 0.409, 0.3129, 0.7403], ["Sm", 0.1977, 0.6642, 0.9124], ["O", 0.3342, 0.4753, 0.5214], ["La", 0.6393, 0.8808, 0.613], ["Sm", 0.7169, 0.2199, 0.6652], ["Sm", 0.2831, 0.6669, 0.7363], ["La", 0.4442, 0.293, 0.4969], ["O", 0.3868, 0.5057, 0.7144], ["O", 0.4592, 0.6827, 0.7842], ["O", 0.9444, 0.26, 0.963], ["O", 0.5698, 0.274, 0.5581], ["O", 0.7772, 0.1854, 0.7843], ["Sm", 0.7498, 0.501, 0.4752], ["Sm", 0.816, 0.032, 0.7404], ["Sm", 0.0578, 0.3886, 0.9239], ["O", 0.4687, 0.4428, 0.6297], ["O", 0.7191, 0.9958, 0.5555], ["O", 0.9384, 0.1182, 0.6089], ["La", 0.7841, 0.1878, 0.5448], ["O", 0.7199, 0.5901, 0.6302], ["O", 0.8837, 0.8442, 0.7546], ["O", 0.3083, 0.0287, 0.957], ["O", 0.8288, 0.3163, 0.709], ["O", 0.5624, 0.3683, 0.7841], ["O", 0.0594, 0.5479, 0.8807], ["O", 0.627, 0.9654, 0.7615], ["O", 0.2259, 0.6667, 0.6703], ["La", 0.8976, 0.6313, 0.5865], ["O", 0.289, 0.8073, 0.4636], ["O", 0.5117, 0.3076, 0.9554], ["N", 0.8735, 0.8713, 0.4452], ["O", 0.6105, 0.6095, 0.9831], ["O", 0.3871, 0.1336, 0.7729], ["La", 0.9256, 0.2025, 0.8355], ["O", 0.8992, 0.7706, 0.5344], ["Sm", 0.1265, 0.089, 0.5738], ["La", 0.3043, 0.8422, 0.6419], ["La", 0.6815, 0.7621, 0.7846], ["Sm", 0.7501, 0.3928, 0.7655], ["O", 0.1905, 0.2752, 0.6123], ["La", 0.1092, 0.9824, 0.9121], ["Sm", 0.3288, 0.228, 0.9279], ["O", 0.6245, 0.1391, 0.9947], ["O", 0.0432, 0.4893, 0.5701], ["O", 0.473, 0.0476, 0.4661], ["O", 0.0898, 0.5311, 0.7397], ["O", 0.3634, 0.5921, 0.8776], ["O", 0.7596, 0.5122, 0.54], ["La", 0.1288, 0.3929, 0.5132], ["La", 0.4048, 0.2017, 0.6026], ["N", 0.3817, 0.36, 0.4255], ["Sm", 0.048, 0.8134, 0.4924], ["Sm", 0.9905, 0.3258, 0.6084], ["N", 0.2783, 0.4354, 0.9472], ["N", 0.4067, 0.1309, 0.8741], ["O", 0.5337, 0.2037, 0.6946], ["N", 0.1752, 0.9941, 0.8047]]}, "structure_after_r2scan": {"lattice_angstrom": [[10.88, 0.0, 0.0], [0.0, 10.88, 0.0], [0.0, 0.0, 32.409]], "sites_fractional": [["Si", 0.9785, 0.9684, 0.4212], ["Si", 0.261, 0.2681, 0.4156], ["Si", 0.0307, 0.5256, 0.4248], ["Si", 0.2335, 0.731, 0.4217], ["Si", 0.5393, 0.0496, 0.4192], ["Si", 0.7031, 0.2085, 0.4213], ["Si", 0.4862, 0.4653, 0.4173], ["Si", 0.7627, 0.7716, 0.422], ["Si", 0.1185, 0.3821, 0.3769], ["Si", 0.3749, 0.1212, 0.3761], ["Si", 0.1235, 0.8691, 0.3766], ["Si", 0.3799, 0.626, 0.3794], ["Si", 0.6303, 0.3644, 0.3747], ["Si", 0.8729, 0.1251, 0.3827], ["Si", 0.6261, 0.8847, 0.3787], ["Si", 0.8769, 0.6243, 0.3798], ["Si", 0.9954, 0.2495, 0.3377], ["Si", 0.2482, 0.9959, 0.3357], ["Si", 0.9986, 0.7462, 0.3358], ["Si", 0.252, 0.5024, 0.3368], ["Si", 0.4975, 0.2476, 0.3345], ["Si", 0.7531, 0.0037, 0.3365], ["Si", 0.5018, 0.7539, 0.3374], ["Si", 0.7532, 0.5001, 0.3366], ["Si", 0.125, 0.125, 0.2937], ["Si", 0.375, 0.375, 0.2937], ["Si", 0.125, 0.625, 0.2937], ["Si", 0.375, 0.875, 0.2937], ["Si", 0.625, 0.125, 0.2937], ["Si", 0.875, 0.375, 0.2937], ["Si", 0.625, 0.625, 0.2937], ["Si", 0.875, 0.875, 0.2937], ["Si", 0.0, 0.0, 0.2518], ["Si", 0.25, 0.25, 0.2518], ["Si", 0.0, 0.5, 0.2518], ["Si", 0.25, 0.75, 0.2518], ["Si", 0.5, 0.0, 0.2518], ["Si", 0.75, 0.25, 0.2518], ["Si", 0.5, 0.5, 0.2518], ["Si", 0.75, 0.75, 0.2518], ["Si", 0.125, 0.375, 0.2098], ["Si", 0.375, 0.125, 0.2098], ["Si", 0.125, 0.875, 0.2098], ["Si", 0.375, 0.625, 0.2098], ["Si", 0.625, 0.375, 0.2098], ["Si", 0.875, 0.125, 0.2098], ["Si", 0.625, 0.875, 0.2098], ["Si", 0.875, 0.625, 0.2098], ["Si", 0.0, 0.25, 0.1678], ["Si", 0.25, 0.0, 0.1678], ["Si", 0.0, 0.75, 0.1678], ["Si", 0.25, 0.5, 0.1678], ["Si", 0.5, 0.25, 0.1678], ["Si", 0.75, 0.0, 0.1678], ["Si", 0.5, 0.75, 0.1678], ["Si", 0.75, 0.5, 0.1678], ["Si", 0.125, 0.125, 0.1259], ["Si", 0.375, 0.375, 0.1259], ["Si", 0.125, 0.625, 0.1259], ["Si", 0.375, 0.875, 0.1259], ["Si", 0.625, 0.125, 0.1259], ["Si", 0.875, 0.375, 0.1259], ["Si", 0.625, 0.625, 0.1259], ["Si", 0.875, 0.875, 0.1259], ["Si", 0.0038, 0.9904, 0.0835], ["Si", 0.2435, 0.2587, 0.085], ["Si", 0.9943, 0.5062, 0.0816], ["Si", 0.2531, 0.7474, 0.0831], ["Si", 0.4953, 0.0026, 0.0846], ["Si", 0.7571, 0.2435, 0.0846], ["Si", 0.5019, 0.4971, 0.0847], ["Si", 0.7491, 0.7532, 0.0829], ["Si", 0.1137, 0.3714, 0.0404], ["Si", 0.3785, 0.1444, 0.0451], ["Si", 0.1321, 0.8706, 0.0389], ["Si", 0.3677, 0.6082, 0.042], ["Si", 0.6459, 0.3859, 0.0454], ["Si", 0.8615, 0.0969, 0.0427], ["Si", 0.6112, 0.8716, 0.0424], ["Si", 0.8829, 0.647, 0.0373], ["Si", 0.0002, 0.2106, 0.0062], ["Si", 0.2372, 0.0357, 0.0061], ["Si", 0.0323, 0.7397, 0.9887], ["Si", 0.2255, 0.5064, 0.9953], ["Si", 0.532, 0.2525, 0.0065], ["Si", 0.7046, 0.0044, 0.9958], ["Si", 0.5091, 0.7189, 0.0029], ["Si", 0.7433, 0.5306, 0.9992], ["O", 0.1966, 0.697, 0.8034], ["O", 0.4628, 0.9904, 0.6302], ["O", 0.316, 0.3868, 0.8064], ["Sm", 0.5805, 0.4717, 0.5751], ["La", 0.5851, 0.1146, 0.821], ["Sm", 0.7139, 0.8653, 0.5083], ["O", 0.3224, 0.8751, 0.7148], ["O", 0.7571, 0.5779, 0.7271], ["La", 0.4775, 0.944, 0.9216], ["O", 0.7174, 0.2552, 0.4696], ["O", 0.8824, 0.3457, 0.8898], ["O", 0.0153, 0.0806, 0.7111], ["La", 0.1156, 0.4826, 0.8122], ["La", 0.2127, 0.0439, 0.7379], ["N", 0.7342, 0.0018, 0.6748], ["O", 0.0204, 0.4478, 0.6669], ["N", 0.55, 0.4808, 0.4641], ["Sm", 0.9543, 0.968, 0.6529], ["Sm", 0.4802, 0.5293, 0.9329], ["N", 0.0195, 0.8118, 0.9423], ["O", 0.1204, 0.1255, 0.9887], ["O", 0.9606, 0.9908, 0.863], ["O", 0.2657, 0.8553, 0.8913], ["N", 0.1163, 0.6088, 0.9801], ["La", 0.9664, 0.637, 0.698], ["O", 0.1578, 0.977, 0.6328], ["O", 0.0825, 0.2647, 0.7899], ["La", 0.722, 0.2675, 0.9275], ["La", 0.0209, 0.8326, 0.8126], ["La", 0.3548, 0.8382, 0.8265], ["O", 0.7369, 0.1295, 0.8742], ["O", 0.0703, 0.9947, 0.4603], ["O", 0.7925, 0.4803, 0.9552], ["Sm", 0.7765, 0.9159, 0.8847], ["N", 0.6767, 0.7088, 0.4597], ["O", 0.8883, 0.4538, 0.8116], ["La", 0.2564, 0.4518, 0.6556], ["Sm", 0.276, 0.0193, 0.4852], ["La", 0.8235, 0.5543, 0.8729], ["N", 0.6953, 0.9496, 0.9481], ["O", 0.566, 0.9147, 0.8573], ["O", 0.1616, 0.916, 0.5338], ["Sm", 0.4732, 0.5054, 0.8267], ["Sm", 0.0454, 0.3048, 0.7215], ["La", 0.5855, 0.5777, 0.6789], ["N", 0.8122, 0.7475, 0.8379], ["O", 0.24, 0.2721, 0.7045], ["O", 0.9733, 0.4532, 0.4643], ["O", 0.224, 0.2169, 0.4611], ["O", 0.5271, 0.7765, 0.6723], ["N", 0.3054, 0.1547, 0.5407], ["O", 0.1429, 0.2416, 0.8921], ["O", 0.4459, 0.7432, 0.9576], ["Sm", 0.5302, 0.9858, 0.7039], ["Sm", 0.2627, 0.1836, 0.8295], ["O", 0.7707, 0.3447, 0.604], ["O", 0.9175, 0.7604, 0.6411], ["La", 0.4598, 0.657, 0.4932], ["O", 0.569, 0.7658, 0.5451], ["N", 0.1249, 0.6375, 0.4431], ["O", 0.6103, 0.4661, 0.8825], ["O", 0.003, 0.2426, 0.5412], ["Sm", 0.4213, 0.3086, 0.7391], ["Sm", 0.1993, 0.6648, 0.9139], ["O", 0.3808, 0.4776, 0.5292], ["La", 0.6386, 0.8645, 0.6133], ["Sm", 0.7185, 0.2074, 0.6566], ["Sm", 0.2924, 0.6658, 0.7385], ["La", 0.4547, 0.2886, 0.4942], ["O", 0.3967, 0.5078, 0.7123], ["O", 0.4753, 0.6807, 0.7862], ["O", 0.9285, 0.248, 0.9642], ["O", 0.5627, 0.2682, 0.5572], ["O", 0.7827, 0.1826, 0.7899], ["Sm", 0.7569, 0.5049, 0.4689], ["Sm", 0.8252, 0.0413, 0.7401], ["Sm", 0.0432, 0.3966, 0.931], ["O", 0.464, 0.427, 0.6313], ["O", 0.7155, 0.009, 0.5609], ["O", 0.924, 0.1305, 0.6134], ["La", 0.7765, 0.2051, 0.5452], ["O", 0.6759, 0.6202, 0.6171], ["O", 0.9054, 0.8389, 0.7516], ["O", 0.3036, 0.0246, 0.9604], ["O", 0.8314, 0.2701, 0.7085], ["O", 0.5755, 0.367, 0.7843], ["O", 0.0529, 0.5509, 0.8819], ["O", 0.6385, 0.9593, 0.7646], ["O", 0.2055, 0.666, 0.673], ["La", 0.873, 0.6227, 0.5817], ["O", 0.2965, 0.8017, 0.4615], ["O", 0.5057, 0.3181, 0.9611], ["N", 0.8728, 0.8693, 0.4423], ["O", 0.6176, 0.6157, 0.9876], ["O", 0.3993, 0.1285, 0.7746], ["La", 0.9304, 0.2022, 0.8411], ["O", 0.884, 0.7761, 0.5336], ["Sm", 0.122, 0.0871, 0.5722], ["La", 0.3023, 0.837, 0.6423], ["La", 0.6994, 0.7541, 0.7783], ["Sm", 0.7636, 0.3849, 0.7632], ["O", 0.1937, 0.2818, 0.6108], ["La", 0.1085, 0.9816, 0.9154], ["Sm", 0.3204, 0.2334, 0.9331], ["O", 0.6237, 0.1387, 0.9914], ["O", 0.0424, 0.4965, 0.5676], ["O", 0.4935, 0.0335, 0.4673], ["O", 0.1053, 0.5251, 0.7428], ["O", 0.3778, 0.6078, 0.8788], ["O", 0.7479, 0.5047, 0.5344], ["La", 0.1393, 0.3834, 0.5168], ["La", 0.4038, 0.194, 0.6025], ["N", 0.3713, 0.368, 0.424], ["Sm", 0.0459, 0.8033, 0.4929], ["Sm", 0.9868, 0.3345, 0.6095], ["N", 0.275, 0.452, 0.948], ["N", 0.4139, 0.1453, 0.8793], ["O", 0.5391, 0.1964, 0.6931], ["N", 0.1894, 0.981, 0.8056]]}, "definitions": "The barrier for holes is the channel's valence edge less the insulator's, and that for electrons is the insulator's conduction edge less the channel's. By our own rule, the glass's valence edge passes over one filled level for every 20 anions, which in oxides usually puts it 0.2 to 0.7 eV under the highest, and with nitrogen can put it further. Its conduction edge passes over up to as many empty levels that are spread over fewer than ten atoms.", "run_times": ["r²SCAN and HSE06 on the channel's crystal in our DFT code (8 atoms): 26 s on 16 vCPUs (Intel Xeon).", "melt, quench and vibrations of the glass with PET-MAD, 6 runs (90 atoms): 851 to 1,238 s each on 4 vCPUs (AMD EPYC, Intel Xeon).", "r²SCAN relaxation of the glass in our DFT code, 6 runs (90 atoms): 146 to 1,116 s each on 16 vCPUs (AMD EPYC, Intel Xeon).", "levels of the glass in our DFT code, once with HSE06 and twice with dielectric-dependent PBE0, 6 runs (90 atoms): 323 to 559 s each on 16 vCPUs (AMD EPYC).", "melt and quench of the insulator on the channel with PET-MAD, 10 runs (207 atoms): 811 to 1,069 s each on 16 vCPUs (AMD EPYC, Intel Xeon).", "r²SCAN relaxation of the stack in our DFT code, 10 runs (207 atoms): 183 to 457 s each on 16 vCPUs (AMD EPYC, Intel Xeon)."]}